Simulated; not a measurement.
{"formula": "MgIn4Sn5", "space_group": "P4/mmm", "property": "Bader charges", "method": {"name": "r²SCAN, with Bader's analysis of the density", "program": "our DFT code", "known_error": "In our tests on over 100 crystals, our DFT code's and VASP's mean charges of an element differed by 0.01 e in the median, and by about 0.3 e at most, in perchlorates, where our DFT code's match a calculation with all the electrons."}, "notes": ["Sites are numbered by element in the order of the structure's list, and are given only where an element's atoms differ by 0.05 e or more.", "A Bader charge is not an oxidation state: in a salt it's usually smaller, and in an alloy it also counts how the atoms share the space.", "Our own script averages the atoms' charges, and gives any maximum of the density on a bond between two like atoms of a non-metal or metalloid to those atoms.", "Electrons between the atoms, as in an electride, count as an atom's unless the density has a maximum there.", "The values leave out spin–orbit coupling.", "The remaining notes are on the crystal's structure and ground state.", "r²SCAN puts grey tin, the reference for Sn, about 0.1 eV per atom too far below white tin, the metal (against the real difference in Mehl et al., arXiv:2010.07168). So a metal's formation energy can be about 0.1 eV too high for each Sn atom, as our fit to measured intermetallics also finds, with a wide scatter. That changes its energy above the hull only where elemental Sn is a competing phase."], "structure": {"cell": {"a": 4.048, "c": 16.014}, "sites": [["Mg", "1a", 0, 0, 0], ["In", "2g", 0, 0, 0.1949], ["In", "2g", 0, 0, 0.3974], ["Sn", "1d", 0.5, 0.5, 0.5], ["Sn", "2h", 0.5, 0.5, 0.0956], ["Sn", "2h", 0.5, 0.5, 0.2952]], "relaxed_in": "r²SCAN", "starting_structure": "a calculated one from the Alexandria database"}, "values": {"mean_charges_e": {"Mg": 1.46, "In": 0.05, "Sn": -0.33}, "charges_of_unlike_sites_e": {"In1": -0.02, "In2": 0.12, "Sn1": -0.1, "Sn2": -0.66, "Sn3": -0.12}, "mean_basin_volumes_Å3": {"Mg": 8.4, "In": 25.6, "Sn": 30.4}}, "ground_state": {"method": "r²SCAN", "program": "our DFT code", "energy_above_hull_meV_per_atom": 135, "magnetic_order": "none"}, "run_times": {"this_property": ["Our DFT code, r²SCAN single point with Bader charges (10 atoms, 324 k-points): 22 s on 4 vCPUs (AMD EPYC)."]}}